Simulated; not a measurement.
{"formula": "HfV2B4", "space_group": "Immm", "property": "optical response and colour of a metal", "method": {"name": "r²SCAN", "program": "dft", "known_error": "In our tests on 21 metals, its reflectance near 633 nm missed the measured one by 4 percentage points in the median, but by 19 to 28 in copper, TiN and AuAl₂, and in an earlier test by 38 in VN."}, "notes": ["The spectrum is that of independent particles, without local fields or spin–orbit coupling. The free electrons' damping isn't calculated, but taken as 0.1 eV. The transitions between bands are smeared by 0.1 eV, and their lifetimes, which would smooth peaks and dips, are left out.", "A reflectance is a flat surface's at normal incidence, and the colour is that of its mirror reflection in daylight. They and ε are means over polarisations. The film is free-standing and has that mean ε, and the sunlight is AM1.5G. The sphere is far smaller than the wavelength, and a value for a range is a mean over photon energy.", "The lowest plasmon is taken as the first energy at which ε₁ rises through zero with an ε₂ under 2, or under 5 if that zero is sharp. The strongest peak of energy loss can lie far higher. Over 8 eV ε₁ often grazes zero, so the plasmon can be many eV wide, and another zero could have counted. Its energy hasn't been tested against measurement."], "values": {"unscreened_plasma_energy_of_free_electrons_eV": 3.29, "least_unscreened_plasma_energy_over_polarisations_eV": 3.04, "polarisation_of_plasmon_and_onset": "along a", "lowest_plasmon_eV": 23.03, "interband_onset_eV": null, "reflectance_percent": {"450 nm": 47, "550 nm": 51, "633 nm": 54, "650 nm": 55}, "permittivity_at_633_nm": {"ε1": 0.64, "ε2": 21}, "interband_ε2": {"0.5 eV": 66, "0.75 eV": 49, "1 eV": 41, "1.25 eV": 32, "1.5 eV": 31, "2 eV": 21, "3 eV": 15, "5 eV": 12}, "colour_CIELAB": {"L*": 77, "a*": 1, "b*": 4, "C*": 4}, "sunlight_absorbed_by_an_opaque_piece_percent": 43, "daylight_through_a_10_nm_film_percent": 23, "width_of_hyperbolic_range_eV": 0.0, "absorption_of_a_small_sphere_in_water_um2_per_um3": {"400 to 700 nm": 14, "700 to 1350 nm": 4.6}, "mean_interband_ε2_from_800_to_2500_nm": 42}, "structure": {"cell": {"a": 3.053, "b": 3.211, "c": 13.476}, "sites": [["Hf", "2a", 0, 0, 0], ["V", "4j", 0.5, 0, 0.189], ["B", "4i", 0, 0, 0.4294], ["B", "4j", 0.5, 0, 0.3593]], "relaxed_in": "r²SCAN", "starting_structure": "a calculated one from the Alexandria database"}, "ground_state": {"method": "r²SCAN", "program": "dft", "energy_above_hull_meV_per_atom": 93, "magnetic_order": "none"}, "notes_on_the_results": {"notes": ["The free electrons' plasma energy is 3.29 eV (3.7 along a, 3.1 along b and 3.0 along c). The plasmon is given for light polarised along a, where the crystal conducts best. That polarisation's ε₁ first rises through zero at 1.69 eV, but with an ε₂ of 20 that is too damped to count as a plasmon. The lowest zero that is sharp, or has little loss, is the plasmon at 23.03 eV.", "For light polarised along a, the ε₂ of the transitions between bands is already over 1 at 0.3 eV, the lowest energy that is looked at, so no onset is given. A clear window, in which it stays under 1 just above the plasmon, is looked for only where the plasmon lies under 5 eV.", "At 633 nm, by axis, ε is 3.1 + 19i along a, −2.5 + 24i along b and 1.4 + 22i along c. Depending on the polarisation, it reflects 50% along a, 58% along b and 54% along c, a contrast of 8 points.", "The absorption of a small sphere of it in water has no strong, clear peak between 0.5 and 5 eV, but rises to 39 μm² per μm³ by 5 eV. The sphere's plasmon needs ε₁ near −3.5 and a small ε₂.", "From 5.71 eV to 7.37 eV, ε₁ is negative for one polarisation and positive for another, and that is the widest of several such stretches. But to count as hyperbolic it has to be larger in size than ε₂ in both, and no such range is 0.05 eV wide. Within that stretch it comes nearest at 6.35 eV, where ε is 1.7 + 9.5i along a, −0.31 + 7.3i along b and −1.4 + 8.5i along c."]}, "run_times": {"this_property": ["r²SCAN single point with independent-particle optics (7 atoms, 1,125 k-points, 72 bands, k·p interpolation between the k-points): 37 s on 4 vCPUs (AMD EPYC)."]}}